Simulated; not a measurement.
{"formula": "TiS2", "space_group": "P-3m1", "property": "point defect", "of": {"defect": "interstitial S"}, "method": {"name": "HSE06 supercell at one k-point, with the atoms held where r²SCAN+rVV10 left them after a search in PBEsol, and corrected for its size", "program": "VASP 6.6.1, with our DFT code for the band gap and the permittivities, our DFT code for the step to the valence-band top, and pydefect 0.10.1 for the correction", "known_error": "This sort of defect wasn't checked systematically, but donors' levels deeper than 0.1 eV were 0.3 eV from measured ones on average, and anion vacancies' 0.5 eV. Any check of this hybrid's levels against measurement, here or in the notes, used r²SCAN's step from the supercell's highest filled level to the valence-band top. None was repeated with the hybrid's own step, which is used here. That step is calculated in our DFT code, and is taken to be the same in VASP."}, "notes": ["Charges from +4 to −2 were calculated, in a supercell of 54 atoms whose images lie 10.2 Å apart. There, at one mean-value k-point, away from Γ, VASP relaxed 26 defect structures with PBEsol, and then, with r²SCAN+rVV10, the best at each charge that the defect held. A relaxation stops, often at its first step in the second functional, once it is predicted to gain under 4 meV more in the first or 8 meV in the second, and that gain is counted. One that runs out of steps may have up to 50 meV left. The size correction (after Kumagai and Oba) uses a static permittivity of 9 to 163 by axis.", "The search stops at a charge of +4, though the defect has more electrons to lose. So a level may be missing where the Fermi level is low.", "Only the nearest neighbours are listed, so longer bonds may be left out."], "caution": "The crystal's structure or ground state is in some doubt; see the notes after the results.", "structure": {"cell": {"a": 3.411, "c": 5.74}, "sites": [["Ti", "1a", 0, 0, 0], ["S", "2d", "1/3", "2/3", 0.2448]], "relaxed_in": "r²SCAN+rVV10", "starting_structure": "a measured one from the Crystallography Open Database"}, "values": {"host_band_gap_eV": 0.62, "stable_charges": [4, 0], "further_charges_may_be_stable": true, "transition_levels": [{"charges": "+4/0", "above_valence_band_eV": null, "below_conduction_band_eV": null}]}, "ground_state": {"method": "r²SCAN+rVV10", "program": "our DFT code", "energy_above_hull_meV_per_atom": 0, "magnetic_order": "none"}, "notes_on_the_results": {"notes": ["VASP then ran HSE06 on five of the defect's structures and on the perfect cell, with the atoms held. Those are the states that were stable in r²SCAN or might become so, and the hybrid hasn't tested any other charge. The valence-band top is the perfect cell's highest level, moved by HSE06's own step from its k-point to the true top, and the gap of 0.6 eV is HSE06's by our DFT code. The step from the perfect cell's highest filled level to the valence-band top is 0.48 eV, by two HSE06 runs in our DFT code on r²SCAN+rVV10's structures: the perfect supercell at its one k-point, and the crystal's own cell on a k-mesh. Having only one k-point shifts that level, usually downwards through the exact exchange, and counting the step from it cancels that error.", "As the Fermi level rises through the gap, the defect's charge goes from +4 to 0. No negative state was found to be stable in the gap.", "At a charge of 0, it has 1 S at 2.05 Å and 2 Ti at 2.36 to 2.46 Å, and one S atom has moved 0.9 Å away from it. At a charge of +4, it has 3 S at 2.07 to 2.20 Å.", "At one or more charges, the potentials at the distant atoms, on which the correction for the supercell's size is aligned, disagree among themselves. So that correction is unusually uncertain there, and the values that it's likeliest to spoil aren't given.", "The remaining notes are on the crystal's structure and ground state.", "In r²SCAN+rVV10, a gap as narrow as this crystal's is often half the real one, or less."]}, "run_times": {"this_property": ["Our DFT code, r²SCAN single point, 2 runs (3 atoms): 4 s (196 k-points) and 5 s (847 k-points) on 4 vCPUs (AMD EPYC).", "Our DFT code, r²SCAN single point with band energies, 4 runs (3 atoms): from 4 s (450 k-points, bands at 6 k-points) to 6 s (450 k-points, bands at 232 k-points) on 4 vCPUs (AMD EPYC), summing to 20 s.", "Our DFT code, HSE06 single point with band energies (3 atoms, 288 k-points, bands at 3 k-points): 19 s on 16 vCPUs (AMD EPYC).", "Our DFT code, HSE06 single point (3 atoms, 288 k-points): 8 s on 16 vCPUs (AMD EPYC).", "Our DFT code, r²SCAN DFPT Γ-point phonons, permittivity and Born charges with their ground state (3 atoms, 847 k-points, 1,372-point k-mesh for the density and further k-points of its own for the field's response): 27 s on 16 vCPUs (AMD EPYC).", "pydefect, finite-size charge corrections, 28 runs: 2 to 4 s each on 4 vCPUs, summing to 81 s.", "Our DFT code, HSE06 single point of the perfect supercell for the step to the valence-band top (54 atoms, 1 k-point): 15 s on 16 vCPUs (Intel Xeon).", "Our DFT code, HSE06 single point with band edges for the step to the valence-band top (3 atoms, 405 k-points): 7 s on 16 vCPUs (Intel Xeon).", "Its runs, timed or not, include those on the perfect crystal, and the semilocal search for the defect's structures."]}}